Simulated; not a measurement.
{"formula": "ZrO2", "space_group": "Fm-3m", "property": "the electronic and static permittivities, Born charges and optical vibrations at Γ", "method": {"name": "the dielectric response, starting from the crystal as relaxed in r²SCAN+rVV10", "program": "our DFT code", "run_in": "r²SCAN+rVV10", "as_run": ["Our DFT code calculated the response to a field by perturbation theory in r²SCAN, and the vibrations at Γ from displacements in r²SCAN+rVV10, for the relaxed crystal."], "by_quantity": ["birefringence: r²SCAN, of the electrons alone, at long wavelengths; in size", "electronic permittivity: r²SCAN", "refractive index: r²SCAN, of the electrons alone, at long wavelengths"], "in_general": "Perturbation theory gives the electronic permittivity and, except in most magnets, the Born charges. Where it can't take the ground state's functional, another stands in. Harmonic vibrations give the ions' part. Against measurements, r²SCAN's electronic permittivity was typically 5% off (HSE06's 2%), at worst 31% high or 66% low, and the top frequency 3%. Across 120 crystals, r²SCAN's static permittivity was typically 4% off below 20, and 21% above. Our DFT code gives the electrons' response and force constants. A repeat uses VASP. Our own scripts take slopes where runs give only forces or Berry phases, impose symmetry and sum rules, find the modes, and apply Gonze and Lee's formulas.", "caveats": ["Pure ZrO₂ is cubic only when very hot. Cubic crystals measured at room temperature usually hold Y or Ca, with O vacancies. This is the pure oxide."]}, "notes": ["Our DFT code calculated the response to a field by perturbation theory in r²SCAN, and the vibrations at Γ from displacements in r²SCAN+rVV10, for the relaxed crystal."], "values": {"electronic_permittivity": "5.31 (in r²SCAN)", "static_permittivity": 37.5, "refractive_index": "2.305 (in r²SCAN)", "birefringence": "0 (in r²SCAN)", "lowest_optical_vibration_at_Γ_in_cm⁻¹": 252, "highest_vibration_at_Γ_without_the_longitudinal_shift_in_cm⁻¹": 579, "highest_vibration_at_Γ_with_the_longitudinal_shift_in_cm⁻¹": 671}, "structure": {"cell": {"a": 5.079}, "sites": [["Zr", "4a", 0, 0, 0], ["O", "8c", 0.25, 0.25, 0.25]], "relaxed_in": "r²SCAN+rVV10", "starting_structure": "a measured one from the Crystallography Open Database"}, "notes_on_the_results": {"notes": ["Electronic permittivity ε∞, with the ions held: 5.31. Well below the gap and above the vibrations, the mean gives a refractive index of 2.305.", "Born charges in e, as means over directions: Zr +5.69, O −2.84.", "Static permittivity, with the ions free and the cell held: 37.5. The ions' part comes from the vibration at 252 cm⁻¹, whose kinetic energy is 74% O and 26% Zr.", "Optical vibrations at Γ, without the longitudinal shift, in cm⁻¹: 252* (×3), 579 (×3). Those marked * are infrared-active. The lowest one's kinetic energy is 74% O and 26% Zr, and the highest one's 100% O. With the field that a long polar wave brings, the highest frequency in any direction is 671 cm⁻¹, and that vibration's kinetic energy is 74% O and 26% Zr."]}, "run_times": {"this_calculation": ["Our DFT code, r²SCAN+rVV10 finite-difference Γ-point phonons with their ground state (3 atoms, 7×7×7 k-mesh): 9 s on 4 vCPUs (Intel Xeon).", "Our DFT code, r²SCAN DFPT permittivity and Born charges with their ground state (3 atoms, 7×7×7 k-mesh): 6 s on 4 vCPUs (Intel Xeon).", "Together these used 60 vCPU-seconds."]}}